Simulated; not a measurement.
{"material": "amorphous ErYO₃ on 4H-SiC", "family": "amorphous insulators on GaN and silicon carbide", "design": {"channel": "4H-SiC", "host": "Y", "guest": "Er", "share": 0.5, "nitrogen": 0}, "what": "one cell of amorphous ErYO₃", "formula": "Er20Y20O60", "method": "Quenched from the melt with the learned potential PET-MAD, which also gave the vibrations, and relaxed with its cell in r²SCAN (our DFT code). The gap with vibrations is from one snapshot, so its difference from the gap at rest is noisy. A gap is at Γ. It passes over one filled level for every 20 anions, and up to as many empty ones that are spread over fewer than ten atoms. The optical permittivity is from r²SCAN in VASP.", "check_against_measurements": {"summary": "Barriers for holes were compared with 18 photoemission values from three groups, mostly of simple oxides on GaN. A change of insulator within one group's values was 0.63 eV off, against 1.03 eV for predicting no change, but among the metal oxides alone it was hardly better than predicting no change. Barriers for electrons failed the same check (1.6 eV off, no better than no change), and oxynitrides, the interface's own dipole and the other properties are unchecked.", "properties": {"barrier for holes": {"bar": "missed, with an error in a change of 0.63 eV, where 0.5 was allowed and predicting no change gives 1.03", "least_change_taken_as_resolved": "0.65 eV"}}, "failed": {"barrier for electrons": "an error in a change of 1.63 eV, against a bar of 0.50 and 1.60 for predicting no change"}}, "known_limit": "Against 12 measured cases on GaN and SiC, ten of this method's conduction edges were within about 0.8 eV, as often high as low. MgO's was about 3 eV too low, and that of an oxide of Al and Ti 1.5 eV too high. So a change in the barrier for electrons between insulators was no better than predicting none. Where our DFT code holds a lanthanide's 4f shell in the core, it uses pslibrary's PAW files with an added f projector. That projector was set by agreement with VASP, so a repeat in VASP isn't wholly independent.", "caveats": ["The learned potential treated Er as Y. DFT has Er with its 4f shell in the core, so the edges leave out any 4f levels.", "By our own rule, a cell is partly crystallised if its cations' strongest Bragg peak is over half a perfect crystal's. Glassy ones have 0.15 to 0.4 of it, and some lie between.", "The hybrid's gaps of these glasses can miss those of real films by about 2 eV either way. Silica's is 9.9 eV against a measured 8.9 (Afanas'ev and Stesmans, 2000), and MgO's barriers on GaN are 2.3 eV for holes and 0.1 for electrons, against a measured 1.2 and 2.8 (Supardan and colleagues, 2019)."], "quench_ps": 13.8, "partly_crystallised": false, "density_g_cm3": 6.76, "optical_permittivity_zz": 3.781, "gap_ev": {"r2scan": 3.728, "hse06": 4.727, "dielectric_dependent_pbe0": 5.588, "dielectric_dependent_pbe0_with_vibrations": 5.37}, "cations": {"Er": {"anions_around": 6.25, "median_bond_angstrom": 2.256}, "Y": {"anions_around": 6.1, "median_bond_angstrom": 2.277}}, "largest_force_left_ev_angstrom": 0.05, "structure_from_learned_potential": {"lattice_angstrom": [[11.569, 0.0, 0.0], [0.0, 11.569, 0.0], [0.0, 0.0, 11.569]], "sites_fractional": [["Er", 0.0131, 0.5045, 0.1696], ["O", 0.846, 0.5744, 0.8251], ["O", 0.309, 0.1441, 0.2145], ["Y", 0.9722, 0.4349, 0.8107], ["Er", 0.3776, 0.9929, 0.3219], ["Y", 0.4533, 0.5598, 0.0956], ["Y", 0.5102, 0.3586, 0.8681], ["Er", 0.5332, 0.6935, 0.8209], ["O", 0.7927, 0.1145, 0.2419], ["O", 0.1531, 0.3831, 0.816], ["O", 0.0138, 0.9902, 0.6198], ["Er", 0.9985, 0.2456, 0.043], ["O", 0.0582, 0.1175, 0.1886], ["Y", 0.2012, 0.0335, 0.0862], ["O", 0.6808, 0.3362, 0.2553], ["Y", 0.871, 0.7592, 0.3084], ["Er", 0.6338, 0.1525, 0.6151], ["O", 0.4926, 0.8774, 0.9201], ["Er", 0.1939, 0.4079, 0.6317], ["Y", 0.5059, 0.7222, 0.3471], ["O", 0.2707, 0.8939, 0.1955], ["O", 0.1482, 0.8051, 0.476], ["Y", 0.7039, 0.2044, 0.1067], ["O", 0.32, 0.3415, 0.476], ["Y", 0.1536, 0.2114, 0.3204], ["Er", 0.2288, 0.5407, 0.8874], ["O", 0.4361, 0.4035, 0.234], ["O", 0.0716, 0.5834, 0.6959], ["Y", 0.054, 0.973, 0.8219], ["Er", 0.8147, 0.1706, 0.8472], ["Er", 0.2973, 0.4809, 0.3475], ["O", 0.3403, 0.6427, 0.2592], ["Y", 0.0577, 0.968, 0.4395], ["O", 0.2291, 0.0725, 0.4327], ["Er", 0.693, 0.002, 0.361], ["Er", 0.9215, 0.9866, 0.1436], ["O", 0.8802, 0.7011, 0.5864], ["Er", 0.2422, 0.217, 0.8386], ["O", 0.6282, 0.2024, 0.8234], ["O", 0.8155, 0.1209, 0.6664], ["Er", 0.8271, 0.921, 0.6157], ["O", 0.7026, 0.7004, 0.3934], ["O", 0.1853, 0.2051, 0.6495], ["O", 0.859, 0.9189, 0.4256], ["O", 0.8198, 0.4815, 0.4333], ["Y", 0.6156, 0.8497, 0.0872], ["Y", 0.7003, 0.5259, 0.2825], ["O", 0.6492, 0.6964, 0.9641], ["O", 0.3543, 0.4369, 0.9777], ["O", 0.5998, 0.4387, 0.018], ["O", 0.6122, 0.0521, 0.0495], ["O", 0.887, 0.8869, 0.7945], ["Y", 0.9516, 0.7124, 0.7681], ["O", 0.1806, 0.3882, 0.2331], ["O", 0.2567, 0.0204, 0.8893], ["Y", 0.9995, 0.1844, 0.6213], ["Er", 0.538, 0.2891, 0.3773], ["O", 0.4014, 0.8406, 0.4531], ["O", 0.6557, 0.9719, 0.5494], ["O", 0.4653, 0.0619, 0.6874], ["O", 0.5309, 0.5479, 0.4552], ["O", 0.8544, 0.1222, 0.021], ["O", 0.5481, 0.9015, 0.2662], ["O", 0.3751, 0.7884, 0.7194], ["O", 0.5687, 0.5135, 0.7512], ["O", 0.0254, 0.8698, 0.2669], ["Y", 0.4564, 0.4617, 0.6125], ["O", 0.0265, 0.6271, 0.3161], ["Er", 0.7053, 0.6192, 0.5612], ["Er", 0.5032, 0.0643, 0.8916], ["O", 0.7826, 0.8623, 0.1788], ["Er", 0.4931, 0.8888, 0.6068], ["O", 0.8517, 0.3422, 0.9283], ["Er", 0.2204, 0.7078, 0.6261], ["O", 0.8332, 0.5807, 0.1617], ["O", 0.0495, 0.9522, 0.0076], ["O", 0.9983, 0.1785, 0.4295], ["Y", 0.9896, 0.5542, 0.507], ["O", 0.1855, 0.5498, 0.4908], ["O", 0.7025, 0.1863, 0.4404], ["Y", 0.3296, 0.2993, 0.1081], ["O", 0.4804, 0.1158, 0.4229], ["O", 0.3661, 0.6674, 0.9539], ["O", 0.9333, 0.3391, 0.1933], ["O", 0.1384, 0.7918, 0.793], ["Y", 0.8436, 0.2714, 0.3541], ["O", 0.0096, 0.1688, 0.8246], ["O", 0.5826, 0.6544, 0.1889], ["Er", 0.7535, 0.5437, 0.9862], ["O", 0.3734, 0.3178, 0.727], ["O", 0.4139, 0.2121, 0.956], ["Er", 0.3522, 0.1735, 0.5669], ["O", 0.5416, 0.3054, 0.5625], ["O", 0.0572, 0.5203, 0.9847], ["O", 0.9948, 0.381, 0.6145], ["Y", 0.1804, 0.7577, 0.2988], ["O", 0.6216, 0.7542, 0.661], ["O", 0.3086, 0.5518, 0.7039], ["Y", 0.3066, 0.836, 0.8856], ["O", 0.1799, 0.2245, 0.0172]]}, "structure_after_r2scan": {"lattice_angstrom": [[11.544, 0.13, -0.305], [0.13, 11.539, -0.085], [-0.305, -0.085, 11.228]], "sites_fractional": [["Er", 0.0027, 0.5166, 0.1487], ["O", 0.8295, 0.5617, 0.7689], ["O", 0.3055, 0.1438, 0.2208], ["Y", 0.9768, 0.4337, 0.7986], ["Er", 0.3855, 0.9942, 0.3243], ["Y", 0.445, 0.5564, 0.1062], ["Y", 0.4956, 0.3545, 0.8832], ["Er", 0.5173, 0.6881, 0.8184], ["O", 0.7974, 0.1188, 0.2379], ["O", 0.1593, 0.3895, 0.8176], ["O", 0.0144, 0.9932, 0.6223], ["Er", 0.9915, 0.2438, 0.0558], ["O", 0.0538, 0.1201, 0.1955], ["Y", 0.1925, 0.0351, 0.0916], ["O", 0.6789, 0.3353, 0.2564], ["Y", 0.8762, 0.7661, 0.3183], ["Er", 0.6327, 0.1355, 0.5993], ["O", 0.4943, 0.8777, 0.9192], ["Er", 0.2038, 0.4065, 0.6317], ["Y", 0.5171, 0.7199, 0.3578], ["O", 0.2753, 0.8921, 0.1918], ["O", 0.1461, 0.8038, 0.4792], ["Y", 0.6899, 0.2065, 0.0989], ["O", 0.3027, 0.3316, 0.4682], ["Y", 0.163, 0.2178, 0.3351], ["Er", 0.2257, 0.5528, 0.8811], ["O", 0.4317, 0.3985, 0.2415], ["O", 0.0814, 0.5841, 0.6957], ["Y", 0.0512, 0.9721, 0.8228], ["Er", 0.8139, 0.1915, 0.8449], ["Er", 0.294, 0.4799, 0.3472], ["O", 0.343, 0.6384, 0.2633], ["Y", 0.0653, 0.9748, 0.4386], ["O", 0.24, 0.0677, 0.4377], ["Er", 0.6969, 0.0043, 0.3475], ["Er", 0.9161, 0.9901, 0.1453], ["O", 0.8877, 0.7113, 0.577], ["Er", 0.2316, 0.2156, 0.841], ["O", 0.6312, 0.206, 0.8774], ["O", 0.8103, 0.1162, 0.6704], ["Er", 0.8373, 0.9168, 0.6104], ["O", 0.7117, 0.6894, 0.3899], ["O", 0.1867, 0.2022, 0.6481], ["O", 0.8634, 0.9294, 0.421], ["O", 0.8282, 0.4804, 0.4296], ["Y", 0.6129, 0.8378, 0.0902], ["Y", 0.7102, 0.5241, 0.2606], ["O", 0.6544, 0.697, 0.9487], ["O", 0.3449, 0.438, 0.9825], ["O", 0.5999, 0.4377, 0.0344], ["O", 0.5987, 0.0484, 0.0733], ["O", 0.891, 0.8742, 0.7918], ["Y", 0.9583, 0.7017, 0.7891], ["O", 0.1777, 0.3933, 0.2256], ["O", 0.2412, 0.0209, 0.8913], ["Y", 0.999, 0.1866, 0.6224], ["Er", 0.5467, 0.304, 0.3843], ["O", 0.3976, 0.8409, 0.449], ["O", 0.6563, 0.9537, 0.5427], ["O", 0.4778, 0.0594, 0.6929], ["O", 0.5453, 0.5179, 0.4525], ["O", 0.8484, 0.1271, 0.0147], ["O", 0.5497, 0.896, 0.2751], ["O", 0.3685, 0.7983, 0.7202], ["O", 0.5748, 0.5032, 0.7874], ["O", 0.0287, 0.8741, 0.2652], ["Y", 0.4728, 0.4665, 0.6231], ["O", 0.027, 0.6288, 0.3023], ["Er", 0.7274, 0.6095, 0.5642], ["Er", 0.5061, 0.0643, 0.9006], ["O", 0.7799, 0.8697, 0.1866], ["Er", 0.4915, 0.8823, 0.6086], ["O", 0.8603, 0.3586, 0.9261], ["Er", 0.2186, 0.7093, 0.6309], ["O", 0.8265, 0.5738, 0.1262], ["O", 0.0387, 0.9544, 0.0104], ["O", 0.005, 0.1759, 0.4294], ["Y", 0.9979, 0.5572, 0.5014], ["O", 0.1933, 0.5517, 0.4922], ["O", 0.7071, 0.1863, 0.4394], ["Y", 0.3195, 0.2978, 0.1129], ["O", 0.4871, 0.1231, 0.4283], ["O", 0.3687, 0.6679, 0.9551], ["O", 0.9347, 0.3531, 0.1974], ["O", 0.1415, 0.7873, 0.8007], ["Y", 0.8475, 0.274, 0.3528], ["O", 0.0086, 0.1817, 0.8252], ["O", 0.5789, 0.6611, 0.1858], ["Er", 0.7354, 0.53, 0.946], ["O", 0.3693, 0.3197, 0.7246], ["O", 0.4003, 0.2053, 0.9573], ["Er", 0.3599, 0.1773, 0.573], ["O", 0.541, 0.2994, 0.5786], ["O", 0.0447, 0.5624, 0.9555], ["O", 0.0065, 0.3822, 0.603], ["Y", 0.188, 0.7611, 0.2988], ["O", 0.5881, 0.7171, 0.6388], ["O", 0.322, 0.5566, 0.7105], ["Y", 0.3079, 0.8418, 0.8957], ["O", 0.1675, 0.2254, 0.019]]}, "run_times": ["r²SCAN and HSE06 on the channel's crystal in our DFT code (8 atoms): 8 s on 16 vCPUs (Intel Xeon).", "melt, quench and vibrations of the glass with PET-MAD, 6 runs (100 atoms): 722 to 1,623 s each on 4 vCPUs (Intel Xeon).", "r²SCAN relaxation of the glass in our DFT code, 6 runs (100 atoms): 269 to 690 s each on 16 vCPUs (Intel Xeon).", "levels of the glass in our DFT code, once with HSE06 and twice with dielectric-dependent PBE0, 6 runs (100 atoms): 216 to 736 s each on 16 vCPUs (AMD EPYC, Intel Xeon).", "melt and quench of the insulator on the channel with PET-MAD, 10 runs (270 atoms): 977 to 1,685 s each on 16 vCPUs (AMD EPYC, Intel Xeon).", "r²SCAN relaxation of the stack in our DFT code, 10 runs (366 atoms): 201 to 440 s each on 16 vCPUs (AMD EPYC, Intel Xeon)."]}